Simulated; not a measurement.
{"material": "amorphous SiO₂/largely crystalline HfO₂ with an oxide layer of 50% Ga and 50% Li", "family": "dipole layers between amorphous silica and largely crystalline hafnia", "design": {"dopant": "Li", "codopant": "Ga", "share": 50}, "added_cations_1e14_per_cm2": {"Ga": 3.63, "Li": 3.63}, "method": "Learned potentials made this structure. NEP89 quenched the two films, and PET-MAD relaxed them, and then, with every mass set to 25 u, melted the middle of the stack at 5000 K, held it at 3200 K for 4.5 ps, cooled it to 1400 K in 9 ps and then to 100 K, and relaxed it. r²SCAN at 500 eV (PAW, Γ point, dipole correction) then relaxed it for up to 12 steps, towards 0.12 eV/Å. Atoms tagged 0 stayed where the potentials put them, and those tagged 2 moved as one body. The undoped stacks' and crystalline oxides' values were calculated beforehand in the DFT code, with the same PAW files. A threshold shift is the vacuum step of a blank, which is the same stack with a layer of HfO₂, less this stack's.", "check_against_measurements": "This method missed its check: for six elements, differences between mean shifts were 0.32 V off, where 0.25 was allowed and predicting no change gives 0.44. That supports a large change's direction, and not its size. The other quantities are unchecked. No measured shift was compared for Ga. No measured shift was compared for Li.", "limits": "There is no silicon channel, gate metal or fixed charge, and the layer was put at the interface by hand. The potentials have no explicit long-range electrostatics. PET-MAD's energies favour large dipoles more than r²SCAN's do, so it probably exaggerates differences between layers. The slab's free faces can set its gap. The melt's height is fixed by an assumed volume for each oxide, which the added thickness mostly repeats.", "note": "This is one small glass. Its step scatters from glass to glass by 0.6 to 1.2 V, depending on the layer, so only the mean of many is a prediction. A state's shares are as the DFT code divides it among the atoms, and another division would give other shares.", "zero_of_the_shifts": "The blank only adds HfO₂ to HfO₂, which should shift nothing, yet its vacuum step lies 0.26 ± 0.05 V from that of the stack with no layer, for an unknown cause. So the zero of these shifts is unsure by about that much, and those from the blank were mostly more negative than the measured ones.", "threshold_shift_of_all_cells_V": {"mean": -0.603, "standard_error": 0.082, "cells": 127, "mean_from_the_stack_with_no_layer": -0.336}, "r2SCAN": {"vacuum_step_hafnia_less_silica_eV": -0.623, "slab_gap_eV": 3.712, "highest_filled_state_shares": {"O": 0.94, "Si": 0.01, "Hf": 0.04, "Li": 0.0, "Ga": 0.0}, "lowest_empty_state_shares": {"O": 0.49, "Si": 0.02, "Hf": 0.33, "Li": 0.01, "Ga": 0.15}, "threshold_shift_V": -1.052, "largest_force_left_eV_per_angstrom": 0.116, "dopants": {"Ga": {"effective_coordination_number": 4.12, "oxygen_bond_angstrom": 1.872, "share_of_its_oxygens_on_Si": 0.4, "share_of_its_oxygens_on_Hf": 0.73}, "Li": {"effective_coordination_number": 3.0, "oxygen_bond_angstrom": 1.897, "share_of_its_oxygens_on_Si": 0.58, "share_of_its_oxygens_on_Hf": 0.5}}, "Si_O_Si_bridges": 41, "oxygens_on_one_Si": 14, "O_O_bonds": 0}, "structure_from_the_learned_potentials": {"cell_angstrom": [10.5, 10.5, 28.0], "elements": "O O O Si O O O Si Si Si O O O O Si O O O O O O O O O O Si Si O O O Si Si O Si O O Si O O O Si Si Si O Si O O Si O O O O O O O O Si O Si O O Si Si O Si O Si Si O Si O O O Hf O O Hf O O Hf O O O Hf O O Hf Hf Hf O O Hf Hf O O O Hf Hf O O O O O O O Hf O Hf Hf Hf O O O O O O O Hf O O Hf O O Hf O Hf O O O Hf Hf O Hf O O O O O O O O Hf Hf O O O Li Li O Ga O O O Li Ga O O Ga Li Ga", "tags": "1001110110101101100000101001101011100010000010100111001000101100001101112212211111121222211122112122221221111212122211112211211111112121122221211111111111111111", "positions_angstrom": [[8.788, 9.464, 11.75], [8.244, 7.063, 5.174], [1.873, 1.411, 6.993], [3.394, 2.758, 13.71], [4.951, 4.32, 10.408], [2.176, 6.135, 10.223], [1.326, 9.439, 7.262], [6.49, 4.964, 10.846], [9.873, 2.696, 9.602], [7.905, 9.722, 8.469], [2.38, 2.748, 12.405], [9.821, 8.393, 6.452], [7.0, 9.815, 9.783], [10.198, 1.198, 15.954], [4.308, 3.884, 6.382], [3.708, 9.273, 11.803], [6.151, 2.299, 9.518], [9.495, 9.501, 8.799], [7.973, 9.884, 5.258], [5.726, 4.216, 5.659], [7.394, 2.097, 5.526], [3.8, 10.243, 7.487], [4.808, 10.231, 13.969], [7.485, 3.846, 7.575], [7.221, 5.524, 9.478], [7.238, 3.66, 5.963], [0.405, 1.994, 6.742], [0.654, 2.53, 10.561], [6.46, 6.108, 11.932], [1.698, 5.361, 7.729], [4.807, 8.963, 12.935], [2.68, 9.256, 8.11], [8.654, 1.82, 10.196], [2.24, 9.496, 11.24], [7.339, 8.017, 14.387], [7.784, 0.582, 7.588], [1.443, 4.853, 6.198], [3.001, 4.612, 5.688], [5.609, 4.001, 16.741], [8.394, 4.509, 5.184], [8.338, 4.94, 8.433], [3.43, 1.327, 7.383], [1.965, 6.646, 8.668], [0.536, 7.417, 8.725], [7.34, 9.825, 11.394], [4.382, 4.26, 7.986], [9.442, 4.246, 9.409], [0.031, 8.687, 7.855], [7.431, 8.528, 7.431], [2.33, 9.615, 9.643], [2.775, 1.592, 14.705], [6.887, 0.96, 11.864], [0.649, 3.451, 6.106], [0.347, 5.81, 5.395], [9.98, 8.426, 14.305], [4.195, 2.248, 6.295], [9.213, 5.822, 5.71], [9.158, 5.789, 7.337], [7.197, 2.168, 10.763], [9.852, 1.128, 5.862], [0.414, 5.903, 12.477], [1.046, 1.841, 11.984], [8.248, 0.815, 6.035], [3.086, 7.684, 8.049], [8.273, 8.459, 6.015], [10.147, 2.132, 8.138], [1.728, 6.546, 11.8], [4.818, 3.176, 9.172], [3.798, 1.894, 8.855], [8.584, 8.866, 14.948], [3.013, 6.034, 12.609], [6.19, 8.973, 12.138], [9.077, 1.164, 20.55], [5.154, 10.0, 21.251], [9.392, 8.105, 20.024], [3.88, 2.858, 22.449], [5.353, 6.321, 20.938], [5.979, 8.05, 17.178], [8.502, 3.178, 17.132], [4.316, 8.06, 18.268], [5.886, 5.454, 14.648], [8.094, 10.486, 14.544], [7.514, 0.633, 17.931], [2.773, 7.883, 22.195], [10.478, 2.761, 18.8], [0.985, 4.534, 20.756], [5.247, 2.788, 20.908], [7.707, 1.121, 22.087], [0.316, 6.53, 20.738], [1.394, 8.18, 11.76], [10.449, 5.258, 16.529], [4.372, 4.48, 18.175], [2.533, 4.537, 22.058], [3.334, 9.838, 22.644], [8.918, 4.158, 20.227], [0.292, 6.119, 18.782], [10.415, 2.732, 21.015], [9.289, 1.382, 17.784], [5.952, 8.269, 21.74], [6.802, 6.108, 22.436], [3.739, 4.441, 20.413], [6.268, 4.506, 20.531], [10.253, 1.759, 12.92], [8.667, 9.642, 22.049], [1.079, 8.478, 21.286], [3.863, 6.026, 14.629], [0.016, 10.311, 18.507], [5.575, 0.773, 18.118], [6.282, 1.214, 14.193], [7.928, 7.742, 21.61], [4.953, 2.57, 18.792], [9.076, 2.791, 22.568], [1.679, 6.505, 15.101], [1.402, 2.867, 22.621], [1.504, 6.292, 22.499], [1.057, 0.875, 21.08], [5.406, 9.564, 19.231], [1.747, 9.991, 17.379], [2.08, 9.682, 15.501], [7.125, 7.137, 19.86], [10.164, 9.971, 20.487], [3.807, 7.911, 20.537], [3.847, 10.068, 17.373], [1.682, 6.17, 17.161], [6.091, 0.178, 22.826], [9.476, 4.583, 18.253], [7.706, 2.609, 14.605], [2.429, 4.396, 17.757], [5.413, 1.064, 16.01], [7.67, 7.616, 17.926], [7.259, 4.339, 15.816], [1.553, 0.31, 11.817], [7.839, 4.434, 21.934], [7.914, 5.705, 17.387], [6.37, 1.059, 20.522], [0.561, 3.49, 14.722], [2.005, 1.509, 17.285], [6.601, 2.873, 22.417], [9.232, 6.167, 21.946], [3.757, 1.061, 20.573], [3.958, 6.149, 22.457], [0.047, 5.346, 14.436], [2.632, 1.257, 22.219], [2.181, 8.065, 18.014], [4.924, 2.408, 13.359], [7.229, 3.632, 11.457], [3.36, 4.709, 11.328], [1.864, 2.819, 18.56], [4.903, 6.241, 18.915], [3.751, 0.126, 15.477], [4.49, 7.753, 13.896], [3.305, 4.118, 14.521], [3.74, 6.374, 16.672], [1.245, 8.35, 14.575], [9.252, 1.502, 14.376], [8.523, 5.386, 14.376], [8.714, 8.711, 16.593], [1.33, 2.24, 15.755], [10.032, 8.491, 12.449], [7.091, 6.421, 13.622]]}, "structure_after_r2SCAN": {"cell_angstrom": [10.5, 10.5, 28.0], "elements": "O O O Si O O O Si Si Si O O O O Si O O O O O O O O O O Si Si O O O Si Si O Si O O Si O O O Si Si Si O Si O O Si O O O O O O O O Si O Si O O Si Si O Si O Si Si O Si O O O Hf O O Hf O O Hf O O O Hf O O Hf Hf Hf O O Hf Hf O O O Hf Hf O O O O O O O Hf O Hf Hf Hf O O O O O O O Hf O O Hf O O Hf O Hf O O O Hf Hf O Hf O O O O O O O O Hf Hf O O O Li Li O Ga O O O Li Ga O O Ga Li Ga", "tags": "1001110110101101100000101001101011100010000010100111001000101100001101112212211111121222211122112122221221111212122211112211211111112121122221211111111111111111", "positions_angstrom": [[8.852, 9.497, 11.722], [8.244, 7.063, 5.174], [1.873, 1.411, 6.993], [3.463, 2.959, 13.634], [4.932, 4.336, 10.401], [2.2, 6.186, 10.212], [1.326, 9.439, 7.262], [6.465, 5.011, 10.821], [9.9, 2.734, 9.59], [7.905, 9.722, 8.469], [2.459, 2.969, 12.306], [9.821, 8.393, 6.452], [7.021, 9.84, 9.79], [10.234, 1.498, 15.893], [4.308, 3.884, 6.382], [3.863, 9.575, 11.654], [6.157, 2.32, 9.508], [9.495, 9.501, 8.799], [7.973, 9.884, 5.258], [5.726, 4.216, 5.659], [7.394, 2.097, 5.526], [3.8, 10.243, 7.487], [4.87, 10.397, 13.927], [7.485, 3.846, 7.575], [7.211, 5.539, 9.448], [7.238, 3.66, 5.963], [0.405, 1.994, 6.742], [0.715, 2.63, 10.505], [6.437, 6.196, 11.86], [1.698, 5.361, 7.729], [4.84, 9.157, 12.864], [2.68, 9.256, 8.11], [8.682, 1.874, 10.206], [2.341, 9.668, 11.21], [7.309, 8.204, 14.403], [7.784, 0.582, 7.588], [1.443, 4.853, 6.198], [3.001, 4.612, 5.688], [5.62, 4.326, 16.681], [8.394, 4.509, 5.184], [8.338, 4.94, 8.433], [3.43, 1.327, 7.383], [1.965, 6.646, 8.668], [0.536, 7.417, 8.725], [7.4, 9.884, 11.39], [4.382, 4.26, 7.986], [9.457, 4.276, 9.399], [0.031, 8.687, 7.855], [7.431, 8.528, 7.431], [2.297, 9.682, 9.613], [2.764, 1.803, 14.567], [6.929, 1.013, 11.84], [0.649, 3.451, 6.106], [0.347, 5.81, 5.395], [9.955, 8.386, 14.228], [4.195, 2.248, 6.295], [9.213, 5.822, 5.71], [9.158, 5.789, 7.337], [7.216, 2.227, 10.746], [9.852, 1.128, 5.862], [0.386, 6.181, 12.371], [1.136, 2.006, 11.947], [8.248, 0.815, 6.035], [3.086, 7.684, 8.049], [8.273, 8.459, 6.015], [10.147, 2.132, 8.138], [1.79, 6.678, 11.766], [4.813, 3.183, 9.178], [3.798, 1.894, 8.855], [8.614, 9.029, 14.865], [3.025, 6.06, 12.561], [6.259, 9.027, 12.146], [8.975, 1.561, 20.434], [5.051, 10.398, 21.134], [9.278, 8.502, 19.873], [3.777, 3.255, 22.332], [5.25, 6.718, 20.822], [5.983, 8.414, 17.114], [8.527, 3.528, 17.013], [4.282, 8.448, 18.159], [5.857, 5.701, 14.551], [8.188, 10.657, 14.427], [7.47, 1.024, 17.82], [2.671, 8.281, 22.078], [10.451, 3.122, 18.709], [0.883, 4.931, 20.639], [5.144, 3.185, 20.792], [7.605, 1.518, 21.97], [0.213, 6.927, 20.622], [1.583, 8.333, 11.793], [10.414, 5.624, 16.418], [4.313, 4.864, 18.05], [2.431, 4.934, 21.941], [3.232, 10.236, 22.527], [8.828, 4.56, 20.1], [0.243, 6.517, 18.662], [10.312, 3.129, 20.899], [9.262, 1.744, 17.688], [5.85, 8.666, 21.623], [6.699, 6.506, 22.319], [3.637, 4.838, 20.296], [6.165, 4.904, 20.415], [10.36, 1.941, 12.895], [8.565, 10.039, 21.932], [0.976, 8.876, 21.169], [3.853, 6.213, 14.559], [-0.022, 10.68, 18.406], [5.523, 1.16, 17.997], [6.341, 1.414, 14.137], [7.826, 8.14, 21.493], [4.856, 2.936, 18.674], [8.973, 3.188, 22.451], [1.707, 6.759, 14.981], [1.3, 3.264, 22.504], [1.401, 6.69, 22.383], [0.955, 1.272, 20.963], [5.318, 9.97, 19.116], [1.664, 10.327, 17.214], [2.017, 9.95, 15.352], [7.027, 7.507, 19.75], [10.062, 10.368, 20.37], [3.704, 8.308, 20.42], [3.801, 10.392, 17.212], [1.654, 6.517, 17.05], [5.988, 0.575, 22.709], [9.471, 4.94, 18.152], [7.734, 2.807, 14.545], [2.36, 4.728, 17.65], [5.405, 1.371, 15.897], [7.67, 7.946, 17.851], [7.259, 4.63, 15.744], [1.665, 0.484, 11.794], [7.737, 4.832, 21.817], [7.89, 6.035, 17.291], [6.268, 1.457, 20.405], [0.566, 3.828, 14.62], [2.02, 1.835, 17.161], [6.498, 3.271, 22.3], [9.129, 6.564, 21.829], [3.654, 1.459, 20.456], [3.856, 6.546, 22.341], [0.004, 5.683, 14.361], [2.53, 1.654, 22.102], [2.153, 8.421, 17.86], [4.979, 2.584, 13.254], [7.225, 3.69, 11.433], [3.266, 4.682, 11.288], [1.868, 3.114, 18.474], [4.808, 6.626, 18.809], [3.728, 0.357, 15.346], [4.361, 7.951, 13.748], [3.367, 4.271, 14.519], [3.726, 6.633, 16.576], [1.273, 8.583, 14.38], [9.291, 1.72, 14.311], [8.483, 5.619, 14.261], [8.776, 8.997, 16.509], [1.368, 2.588, 15.637], [10.034, 8.342, 12.33], [7.056, 6.66, 13.523]]}, "run_times": ["melt and quench of 2 cells with the learned potential PET-MAD, 64 runs (160 atoms): 3,092 to 6,317 s each on 4 vCPUs (AMD EPYC, Intel Xeon).", "r²SCAN relaxation, 128 runs (160 atoms): 94 to 675 s each on 16 vCPUs (AMD EPYC, Intel Xeon).", "HSE06 single point, 4 runs (160 atoms): 408 to 799 s each on 16 vCPUs (AMD EPYC, Intel Xeon)."]}